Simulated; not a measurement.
{"material": "amorphous Si₈₇Al₁₃ oxynitride with 6% N", "nominal_atomic_percent": {"Al": 4.52, "N": 3.92, "O": 61.35, "Si": 30.22}, "how_its_cells_were_made": "The learned potential PET-MAD-S 1.6 cooled 6 melts of about 99 atoms (starting temperature 4200 to 4500 K) at 92 to 98 K/ps, with its pressure corrected to DFT's, to 45% of their starting temperature, and then to 300 K in a few ps. VASP, in r²SCAN+rVV10 without spin, then relaxed each glass's atoms and volume at 0 K. Springs kept the hot anions from pairing. So fast a quench leaves more disorder than a real glass has, and the composition may really crystallise or unmix.", "cell": "Number 6 of 6. One cell's values scatter about the glass's.", "atoms_in_the_cell": {"Al": 5, "N": 3, "O": 61, "Si": 29}, "structure": {"method": "A learned potential's quench, last relaxed in r²SCAN+rVV10 by our DFT code.", "cubic_cell_side_angstrom": 11.282, "positions_angstrom": {"Al": [[8.76, 7.99, 8.1], [6.33, 3.69, 0.57], [10.28, 5.64, 9.54], [6.17, 0.92, 6.63], [0.1, 4.22, 6.91]], "N": [[11.07, 7.4, 3.28], [10.36, 1.02, 1.99], [5.89, 3.5, 9.99]], "O": [[10.91, 5.4, 5.1], [7.87, 0.26, 0.32], [7.0, 5.26, 0.98], [4.83, 3.21, 1.17], [9.57, 5.78, 1.65], [0.17, 2.53, 6.41], [2.98, 3.33, 2.85], [7.99, 0.26, 2.98], [1.18, 9.07, 7.54], [8.82, 5.28, 10.41], [2.84, 3.09, 5.42], [0.36, 5.13, 10.47], [9.14, 3.75, 5.64], [2.72, 10.11, 5.73], [4.02, 3.45, 7.82], [7.78, 3.73, 7.76], [2.82, 1.46, 1.03], [2.51, 3.97, 0.28], [10.3, 0.79, 10.56], [8.36, 7.06, 6.65], [6.68, 10.62, 7.08], [5.72, 0.19, 1.85], [4.55, 0.76, 6.09], [8.34, 2.28, 9.89], [7.27, 2.46, 1.48], [1.74, 4.66, 7.18], [7.04, 2.09, 5.71], [8.39, 5.83, 4.28], [5.53, 8.75, 2.46], [9.93, 9.83, 0.29], [1.81, 6.73, 5.28], [9.19, 1.57, 7.09], [0.96, 5.57, 1.73], [11.09, 8.44, 5.42], [4.8, 10.17, 4.17], [11.25, 11.11, 6.38], [9.75, 9.27, 7.48], [8.68, 8.41, 4.32], [8.24, 11.04, 9.14], [1.02, 10.86, 0.74], [3.3, 10.57, 10.78], [0.19, 3.2, 1.08], [5.66, 10.6, 9.55], [3.96, 5.42, 6.05], [10.32, 10.14, 3.4], [3.92, 1.37, 9.43], [3.96, 7.58, 4.37], [10.4, 5.16, 7.92], [8.39, 7.61, 0.39], [11.07, 7.63, 0.56], [9.88, 7.6, 9.54], [6.13, 1.85, 8.21], [9.93, 3.67, 3.19], [2.93, 0.87, 4.04], [3.44, 10.28, 8.24], [3.48, 7.92, 6.95], [6.41, 7.67, 4.87], [9.86, 1.11, 4.66], [0.8, 2.36, 3.64], [3.34, 10.31, 1.99], [7.31, 8.63, 8.76]], "Si": [[6.96, 10.18, 8.61], [10.98, 6.57, 1.76], [11.12, 9.56, 6.81], [4.12, 11.04, 9.49], [9.51, 4.66, 4.39], [4.88, 10.26, 2.41], [7.18, 2.98, 9.05], [2.59, 11.18, 0.81], [3.7, 11.21, 5.08], [3.31, 2.99, 1.3], [4.81, 2.64, 8.96], [9.57, 0.32, 3.31], [8.69, 0.76, 10.29], [0.35, 6.85, 4.78], [8.23, 2.78, 6.51], [10.5, 1.27, 6.16], [1.0, 4.48, 0.49], [7.96, 7.18, 5.12], [7.22, 0.9, 1.66], [10.74, 11.26, 0.61], [9.77, 8.27, 11.1], [10.19, 8.68, 3.95], [5.28, 8.39, 4.03], [8.35, 5.94, 0.52], [2.38, 2.43, 4.03], [10.96, 2.59, 2.47], [3.37, 6.87, 5.72], [3.12, 4.12, 6.64], [2.74, 9.34, 7.17]]}}, "density": {"method": "The volume that VASP's r²SCAN+rVV10 gave after the learned potential's quench.", "known_error": "It was 4% from the measured density (root mean square) in 45 oxide glasses and dense films.", "g_per_cm3": 2.27}, "thermal_conductivity": {"method": "Calculated by the harmonic theory of Allen and Feldman, in r²SCAN+rVV10 without spin, by our plane-wave PAW DFT code. That relaxed the cell's atoms again at its volume, to 0.003 eV/Å, and found its force constants by perturbation theory, at 500 eV and Γ. They were interpolated to 4×4×4 wavevectors, with the long-ranged forces of the Born charges. A mode's diffusivity sums its couplings to the others by the heat flux, and we gave that sum's delta function a Gaussian's standard deviation of 1.5 meV, which is four spacings of the lower half of the modes. The modes have Bose–Einstein statistics, and the structure is frozen at every temperature. Anharmonicity, the long free paths of sound waves, any electrons' heat and a film's interfaces are left out.", "known_error": "It usually reads low, and it failed its check on films. For about 55 bulk oxide glasses at room temperature, it gave a median 0.8 of the measured value, and 0.65 to 1.1 for eight in ten. About a quarter of those were measured as diffusivities, which we multiplied by our own heat capacities. For 19 oxide and nitride films the median was 0.8 too, but that range was 0.5 to 1.6, and it predicted the changes between one laboratory's films no better than assuming none. In–Zn and In–Ga–Zn oxides read 0.45 to 0.75, and no oxide of Hf or Zr could be checked. Other temperatures are nearly unchecked, and the cold values can be much lower still, as Si₃N₄'s was at 100 K.", "cautions": ["Some of these results are doubtful; see the notes after them."], "at_300_k_w_per_m_k": 0.903, "along_x_y_and_z_at_300_k_w_per_m_k": [0.939, 0.924, 0.847], "by_temperature_w_per_m_k": {"100 K": 0.434, "150 K": 0.614, "200 K": 0.741, "250 K": 0.833, "300 K": 0.903, "400 K": 0.999, "500 K": 1.06, "600 K": 1.1}, "notes_on_the_results": {"cautions": ["In this cell, some interpolated modes away from Γ are imaginary, and are left out."]}}, "dielectric_response": {"method": "Perturbation theory in r²SCAN+rVV10 by our DFT code, on a shifted 2×2×2 mesh, with the ions' part from the harmonic modes at Γ. One soft mode can dominate that part in a cell.", "known_error": "These weren't themselves checked against measurements. In 356 oxide cells both constants were a median 2% above those of a method in VASP, whose static constant erred by about 25% against measured oxides. That one was 1.6 to 1.8 times too high for five of nine films with much La or Zr, and only 0.4 to 0.6 of the four highest measured constants, those of Nb₂O₅, SrTa₂O₆, LaLuO₃ and a bismuth borate.", "electronic_dielectric_constant": 2.24, "static_dielectric_constant": 4.34, "mean_born_charges_e": {"Al": 2.67, "N": -1.88, "O": -1.63, "Si": 3.16}}, "run_times": ["r²SCAN+rVV10 relaxation, perturbation theory with a field and Allen–Feldman sums in our DFT code (98 atoms): 468 s on 16 vCPUs (AMD EPYC)."]}